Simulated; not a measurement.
{"formula": "Sr5Cd3", "space_group": "I4/mcm", "property": "electric field gradients and quadrupole couplings", "method": {"name": "r²SCAN", "program": "dft", "known_error": "These runs use the DFT code's usual PAW data, as the ground state did."}, "notes": ["The gradients are for atoms at rest. Vzz is the tensor's principal value of largest size. A coupling is the size of eQVzz/h, for the isotope's tabulated quadrupole moment Q (Stone, IAEA, INDC(NDS)-0833, 2021). A site's number counts its element's sites in the structure's order.", "The remaining notes are on the crystal's structure and ground state.", "r²SCAN can give a metal moments that are too large, or that the real one lacks, and can choose the wrong order."], "values": {"sites": {"Sr1": {"Vzz_1e21_V_per_m2": 2.46, "asymmetry": 0.31, "Vzz_axis": "along c", "isotope": "87Sr", "quadrupole_coupling_size_MHz": 18.2, "highest_NQR_line_MHz": 3.0}, "Sr2": {"Vzz_1e21_V_per_m2": -0.93, "asymmetry": 0.65, "isotope": "87Sr", "quadrupole_coupling_size_MHz": 6.83, "highest_NQR_line_MHz": 1.1}, "Cd1": {"Vzz_1e21_V_per_m2": -0.76, "asymmetry": 0.17}, "Cd2": {"Vzz_1e21_V_per_m2": -4.59, "asymmetry": 0.39}}}, "structure": {"cell": {"a": 8.737, "c": 16.533}, "sites": [["Sr", "4c", 0, 0, 0], ["Sr", "16l", 0.1699, 0.6699, 0.1472], ["Cd", "4a", 0, 0, 0.25], ["Cd", "8h", 0.3798, 0.8798, 0]], "relaxed_in": "r²SCAN", "starting_structure": "a measured one from the Crystallography Open Database"}, "ground_state": {"method": "r²SCAN", "program": "dft", "energy_above_hull_meV_per_atom": 3, "magnetic_order": "antiferromagnetic"}, "notes_on_the_results": {"notes": ["At Cd1 and Cd2, a coarser mesh of k-points may change the gradient by up to a quarter, or by 0.04 × 10²¹ V/m² where it is small.", "The gradients are those of the magnetic state, whose order, uneven filling of the orbitals or slight distortion can give a site a gradient or an asymmetry that the structure's symmetry forbids. Where it makes a site's atoms differ, the largest is given. Vzz runs from −0.93 to +0.91 at Sr2 and from −4.59 to −3.22 at Cd2. An NQR line leaves out the hyperfine field of that order, which would split it."]}, "run_times": {"this_property": ["r²SCAN single point with electric field gradients (32 atoms, 108 k-points, spin-polarised): 5.5 min on 16 vCPUs (Intel Xeon).", "r²SCAN single point with electric field gradients on a coarser k-mesh as a check (32 atoms, 48 k-points, spin-polarised): 56 s on 16 vCPUs (Intel Xeon).", "Together these used 1.7 vCPU-hours."]}}